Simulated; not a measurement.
{"formula": "YbPu(PO4)2", "space_group": "C2", "property": "magnetic ground state among collinear orders", "method": {"name": "r²SCAN", "program": "dft", "known_error": "On compounds of Ce, Yb and the actinides in our tests, it told rightly whether a magnet has a net moment or is an antiferromagnet in 29 of 41, and gave moments to 30 of 43 that have no magnetic order."}, "notes": ["The moments are spins alone, and a site's is that within a sphere whose radius is about 0.4 of its atom's shortest bond.", "The values with spin–orbit coupling rest on a further run, with no atom moved and the spins started along c. All the others leave it out. A small change in an actinide's spin doesn't show that the coupling matters little.", "The polarisation is averaged over about 0.1 eV.", "r²SCAN binds trivalent Yb too weakly, by about 0.6 eV for each Yb atom beyond its usual error, and divalent YbCl₂ by 0.4, in our tests against measurement. It also puts Yb's filled 4f levels too high, which narrows the gap of a compound of divalent Yb or closes it.", "A partly filled 5f shell has several states in r²SCAN, and a calculation can end in one that is up to 0.1 eV per atom above the lowest, with another gap and another ranking of the magnetic orders.", "The moments on plutonium are the spins alone, without the orbital moment, which opposes the spin and is usually as large or larger. The real moments on plutonium, and their order, may be quite different, or they may vanish. With five 5f electrons plutonium's real moment is about 1 μB at most, and with six it is zero, so a larger spin here doesn't mean a larger real moment.", "r²SCAN can give a metal moments that are too large, or that the real one lacks, and can choose the wrong order."], "caution": "Some of these results are doubtful; see the notes after them.", "structure": {"cell": {"a": 7.443, "b": 5.034, "c": 7.92, "beta": 91.5}, "sites": [["Yb", "2a", 0, 0, 0], ["Pu", "2b", 0, 0.98, 0.5], ["P", "4c", 0.108, 0.4335, 0.7554], ["O", "4c", 0.0543, 0.2414, 0.2528], ["O", "4c", 0.052, 0.7271, 0.7588], ["O", "4c", 0.2129, 0.3546, 0.916], ["O", "4c", 0.2037, 0.3752, 0.5877]], "relaxed_in": "r²SCAN", "starting_structure": "a calculated one from the Alexandria database"}, "values": {"magnetic_order": "ferrimagnetic", "kind_of_order_is_decided_in_this_method": false, "net_moment_μB_per_formula_unit": 4.0, "magnetisation_T": 0.31, "site_moments_μB": {"Yb": -0.68, "Pu": 4.26}, "spin_polarisation_at_fermi_level_percent": 100, "whole_band_gap_of_the_insulating_spin_eV": 3.52, "with_spin_orbit": {"sizes_of_spin_moments_μB": {"Yb": 0.56, "Pu": 4.1}, "net_spin_moment_μB_per_formula_unit": 3.97}, "without_it_on_the_same_k_points": {"sizes_of_spin_moments_μB": {"Yb": 0.68, "Pu": 4.25}, "net_spin_moment_μB_per_formula_unit": 4.0}, "list_of_orders": [{"order": "spins opposed in half of the Pu–Pu pairs at 4.49 Å, all of the Pu–Yb pairs at 3.96 Å and half at 5.88 Å", "energy_meV_per_magnetic_atom": -9.5}, {"order": "spins opposed in half of the Pu–Pu pairs at 4.49 Å, none of the Pu–Yb pairs at 3.96 Å and half at 5.88 Å", "energy_meV_per_magnetic_atom": -8.5}, {"order": "the ground state's order (spins opposed in none of the Pu–Pu pairs at 4.49 Å, all of the Pu–Yb pairs at 3.96 Å and all at 5.88 Å)", "energy_meV_per_magnetic_atom": 0}, {"order": "spins opposed in all of the Pu–Pu pairs at 4.49 Å, half of the Pu–Yb pairs at 3.96 Å and half at 5.88 Å", "energy_meV_per_magnetic_atom": 1.6}, {"order": "the ground state's order (spins opposed in none of the Pu–Pu pairs at 4.49 Å, all of the Pu–Yb pairs at 3.96 Å and all at 5.88 Å) with another filling of the orbitals", "energy_meV_per_magnetic_atom": 14.2}]}, "ground_state": {"method": "r²SCAN", "program": "dft", "energy_above_hull_meV_per_atom": 9}, "notes_on_the_results": {"notes": ["By their coarse meshes of k-points, the list's energies can be several meV off.", "The magnetic order is undecided, since the lowest states are too close to rank with confidence. One of them has opposed spins and no net moment, and the values are for another. Spins are opposed in all of the Pu–Yb pairs at 3.96 Å and in none of the Pu–Pu pairs at 4.49 Å.", "This is the lowest state found from 11 collinear starts. The list's distances and energies, per Yb or Pu atom, are from rougher runs with fewer k-points, on the structure relaxed from parallel spins. With the two compared states relaxed and with the full k-points, the lowest of them no longer lies lower. Some spins of a parallel start turned over by themselves, so there is no relaxed parallel state to compare with. The list leaves out further states, from +0.8 up.", "The ground state's Fermi level lies less than 0.1 eV above a gap of about 0.7 eV, with 1 electron between them for every 12 atoms, and less than 0.1 eV below a gap of about 0.6 eV, with 1 hole between them for every 12 atoms. It is a half-metal, with its gap in the minority spin. r²SCAN puts the filled 5f levels of plutonium too high and the empty ones too low, which can close a gap, and then makes its magnetic order and spin polarisation unreliable. Such salts are usually insulators, so the real crystal may well have a gap."]}}